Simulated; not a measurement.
{"formula": "Co3Zn10", "space_group": "Fmm2", "property": "magnetic ground state among collinear orders", "method": {"name": "r²SCAN", "program": "dft", "known_error": "On metals of V to Ni other than oxides and halides in our tests, it told rightly whether a magnet has a net moment or is an antiferromagnet in 82 of 96, made strong magnets' net moments 14% too large on average, and gave moments to 13 of 22 that have no magnetic order. Its competing phases and elements may have used any of our builds. Put on one zero, their energies agreed within 0.13 meV per atom in nine of ten, but about one magnetic run in fifty ended in another state."}, "notes": ["The moments are spins alone, and a site's is that within a sphere whose radius is about 0.4 of its atom's shortest bond.", "A label such as Co1 counts that element's sites, in the structure's order.", "Moments that are too large can reverse the polarisation's sign, as they do in iron.", "r²SCAN puts the magnetic metals Cr, Fe and Co too low in energy beside many of their compounds, so one that has been made can seem unstable, most of all where that element is among its competing phases.", "In our tests r²SCAN made most magnetic metals' net moments too large, a few by over half. A weak moment can be several times too large, and even a large one may not be real."], "caution": "Some of these results are doubtful; see the notes after them.", "values": {"magnetic_order": "ferromagnetic", "kind_of_order_is_decided_in_this_method": true, "net_moment_μB_per_formula_unit": 4.17, "magnetisation_T": 0.28, "site_moments_μB": {"Co1": 1.5, "Co2": 1.81, "Co3": 1.17}, "spin_polarisation_at_fermi_level_percent": -55, "list_of_orders": [{"order": "parallel spins", "energy_meV_per_magnetic_atom": 0}, {"order": "spins opposed in none of the Co2–Co2 pairs at 2.36 Å, none of the Co2–Co3 pairs at 3.64 Å and half of the Co1–Co1 pairs at 4.88 Å", "energy_meV_per_magnetic_atom": 12.0}, {"order": "spins opposed in none of the Co2–Co2 pairs at 2.36 Å, all of the Co2–Co3 pairs at 3.64 Å and none of the Co1–Co1 pairs at 4.88 Å", "energy_meV_per_magnetic_atom": 14.2}, {"order": "spins opposed in all of the Co2–Co2 pairs at 2.36 Å, all of the Co2–Co3 pairs at 3.64 Å and all of the Co1–Co1 pairs at 4.88 Å", "energy_meV_per_magnetic_atom": 95}]}, "structure": {"cell": {"a": 12.513, "b": 12.413, "c": 8.811}, "sites": [["Co", "8c", 0, 0.1657, 0], ["Co", "8d", 0.0944, 0, 0.0721], ["Co", "8d", 0.1688, 0, 0.3331], ["Zn", "4a", 0, 0, 0.5302], ["Zn", "4a", 0, 0, 0.8165], ["Zn", "8c", 0, 0.1045, 0.2758], ["Zn", "8c", 0, 0.1934, 0.7151], ["Zn", "8d", 0.2029, 0, 0.6112], ["Zn", "16e", 0.1291, 0.1777, 0.4734], ["Zn", "16e", 0.1757, 0.1211, 0.8694], ["Zn", "16e", 0.1788, 0.1762, 0.1689]], "relaxed_in": "r²SCAN", "starting_structure": "a guess, made by putting other elements into another crystal's structure, and relaxing or resizing it with learned potentials"}, "ground_state": {"method": "r²SCAN", "program": "dft", "energy_above_hull_meV_per_atom": 14}, "notes_on_the_results": {"notes": ["By their coarse meshes of k-points, the list's energies can be several meV off.", "The polarisation is averaged over about 0.1 eV, and is negative since it favours the minority spin.", "This is the lowest state found from 25 collinear starts. The list's distances and energies, per Co, are from rougher runs with fewer k-points, on the structure relaxed from parallel spins. With the two compared states relaxed and with the full k-points, the best other state (spins opposed in none of the Co2–Co2 pairs at 2.36 Å, all of Co2–Co3 at 3.64 Å and none of Co1–Co1 at 4.88 Å) lies 9.9 meV per Co higher. The list leaves out further states, from +24 up."]}}